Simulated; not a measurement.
{"formula": "Zn3Cr4PaO12", "space_group": "Im-3", "property": "relaxed structure and formation energy", "method": {"name": "r²SCAN+U (U = 1 eV on Cr)", "program": "dft", "known_error": "On oxides and halides with a U in our tests, it missed measured formation enthalpies by 0.03 eV per atom and volumes by 1% on average."}, "notes": ["A learned potential took the relaxation's first steps, and DFT finished it. No distortion of lower symmetry was looked for, except any that an order of spins or orbitals brings, so the crystal may be unstable against one.", "The values with spin–orbit coupling rest on a further run, with no atom moved and the spins started along c. All the others leave it out. With Pa to Cm we haven't tested the coupling's effect on the formation energy against measurement, and it can differ much between functionals and between programs.", "The hull is built from a list of measured and predicted phases of these elements, in the same method. Most of those were relaxed by a learned potential and then loosely by DFT, which in a few left the potential's cell as it was.", "The energies of the metals with a U, and of O₂, F₂ and Cl₂, each have a shift that is fitted to measured formation enthalpies.", "The states at the Fermi level are averaged over about 0.1 eV.", "The formation energy is relative to hcp Zn, Cr's fitted energy, tetragonal Pa and O₂'s fitted energy.", "Our list of phases has no other structure of this formula, so none was compared.", "Few compounds of Pa have been made, so a missing competing phase is likelier than usual.", "Protactinium has no stable isotope, so this crystal is radioactive.", "r²SCAN+U can choose the wrong magnetic order, or give one to a crystal that really has none."], "caution": "Some of these results are doubtful; see the notes after them.", "values": {"formation_energy_eV_per_atom": -2.314, "energy_above_hull_meV_per_atom": 142, "band_gap_eV": 0.0, "states_at_fermi_level_per_eV_per_atom": 0.35, "unenhanced_sommerfeld_coefficient_mJ_per_K2_per_mol_of_atoms": 0.83, "density_g_per_cm3": 6.86, "volume_Å3_per_atom": 10.01, "magnetic_order": "antiferromagnetic", "kind_of_order_is_decided_in_this_method": false, "net_moment_μB_per_formula_unit": 0.0, "formation_energy_with_spin_orbit_eV_per_atom": -2.316, "band_gap_with_spin_orbit_eV": 0.0, "states_at_fermi_level_with_spin_orbit_per_eV_per_atom": 0.35, "dimensions_of_bonding": 3, "is_polar": false, "nearest_neighbours_Å": {"Cr–O": 1.94, "Zn–O": 2.02, "Pa–O": 2.51}, "neighbours": {"Zn": "4 O at 2.02 Å [ZnO₄ square, angles 80 to 100°]", "Cr": "6 O at 1.94 Å [CrO₆ octahedron, angles 86 to 94°]", "Pa": "12 O at 2.51 Å [PaO₁₂ icosahedron]", "O": "2 Cr at 1.94 Å, 1 Zn at 2.02 Å and 1 Pa at 2.51 Å"}, "shortest_distances_of_other_pairs_Å": {"Zn–Cr": 3.19, "Cr–Pa": 3.19, "Zn–Zn": 3.69, "Zn–Pa": 3.69, "Cr–Cr": 3.69}, "lowest_mixture_of_other_formulas": [{"formula": "ZnCr2O4", "space_group": "Fd-3m", "share_of_atoms": 0.642, "formation_energy_eV_per_atom": -2.261, "structure_is_from": "the Materials Project"}, {"formula": "Pa2O5", "space_group": "R-3m", "share_of_atoms": 0.175, "formation_energy_eV_per_atom": -3.954, "structure_is_from": "our own calculations"}, {"formula": "ZnCrO4", "space_group": "Cmcm", "share_of_atoms": 0.1, "formation_energy_eV_per_atom": -1.701, "structure_is_from": "the Materials Project"}, {"formula": "ZnO", "space_group": "P6_3mc", "share_of_atoms": 0.083, "formation_energy_eV_per_atom": -1.71, "structure_is_from": "the Materials Project"}], "energy_above_that_mixture_meV_per_atom": 142}, "structure": {"cell": {"a": 7.372}, "sites": [["Zn", "6b", 0, 0.5, 0.5], ["Cr", "8c", 0.25, 0.25, 0.25], ["Pa", "2a", 0, 0, 0], ["O", "24g", 0, 0.1764, 0.2909]], "relaxed_in": "r²SCAN+U (U = 1 eV on Cr)", "before_relaxation": {"source": "a calculated one from the Alexandria database", "space_group": "Im-3", "cell": {"a": 7.5}, "sites": [["Zn", "6b", 0, 0.5, 0.5], ["Cr", "8c", 0.25, 0.25, 0.25], ["Pa", "2a", 0, 0, 0], ["O", "24g", 0, 0.1715, 0.2905]]}}, "notes_on_the_results": {"notes": ["Through its 4 O, Zn shares edges with 2 Pa, and corners with 8 Cr. Through its 6 O, Cr shares faces with 2 Pa, and corners with 6 Zn and 6 Cr (Cr–O–Cr 143°). Through its 12 O, Pa shares faces with 8 Cr, and edges with 6 Zn.", "The magnetic order is undecided, since the lowest states are too close to rank with confidence.", "In its magnetic order, a distortion strains the crystal by up to 0.5%, which is averaged out in the structure that is given.", "Occupations of the d shells' natural orbitals, out of 1 for each spin, with U = 1 eV on Cr: Cr, majority 0.98, 0.97, 0.83, 0.33, 0.32 and minority 0.26 × 2, 0.14, 0.10 × 2.", "The electrons with a U may settle in several states, and this is the lowest that a search found in this cell.", "Its Fermi level lies about 0.3 eV below a gap of about 1.2 eV, with 1 hole between them for every 20 atoms.", "The crystal comes out as a metal with its U, which suits insulators: a U favours moments, and an order of charges or orbitals that would open a gap can be missed."]}, "run_times": {"relaxation_and_ground_state": ["The learned potential PET-OMat, first guess at the structure, which DFT may not use (20 atoms): 6 s on 4 vCPUs (Intel Xeon).", "r²SCAN+U single point, 18 runs (20 atoms): from 16 s (5×5×5 k-mesh, light settings) to 70 s (4×4×4 k-mesh, spin-polarised) on 4 vCPUs (Intel Xeon), summing to 12 min.", "r²SCAN+U single point, 10 runs (spin-polarised): from 10 s (40 atoms, 54 k-points, light settings) to 2.0 min (20 atoms, 500 k-points) on 16 vCPUs (Intel Xeon), summing to 6.6 min.", "r²SCAN+U search for the lowest filling of the orbitals, 2 runs (20 atoms, spin-polarised, light settings): 17 s (16 k-points) and 41 s (3×3×3 k-mesh) on 4 vCPUs (Intel Xeon).", "r²SCAN+U relaxation, 3 runs (20 atoms, 6×6×6 k-mesh, spin-polarised): from 83 s to 4.0 min (both of those: 7 steps) on 16 vCPUs (Intel Xeon), summing to 7.5 min.", "r²SCAN+U single point with band energies (20 atoms, 500 k-points, bands at 374 k-points, spin-polarised): 2.3 min on 16 vCPUs (Intel Xeon).", "r²SCAN+U single point with density of states (20 atoms, 108 k-points, 864-point k-mesh for the density of states, spin-polarised): 77 s on 16 vCPUs (Intel Xeon).", "r²SCAN+U+SOC single point with density of states (20 atoms, 108 k-points, 864-point k-mesh for the density of states): 7.3 min on 16 vCPUs (Intel Xeon).", "Together these used 7.5 vCPU-hours."]}}